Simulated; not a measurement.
{"formula": "La2YZn2Ga2", "space_group": "R-3m", "property": "electric field gradients and quadrupole couplings", "method": {"name": "r²SCAN", "program": "dft", "known_error": "In our tests on 74 crystals, 83 quadrupole couplings of various elements lay typically 10% from the measured ones, and within 25% four times in five, though small ones can be far off."}, "notes": ["The gradients are for atoms at rest. Vzz is the tensor's principal value of largest size. A coupling is the size of eQVzz/h, for the isotope's tabulated quadrupole moment Q (Stone, IAEA, INDC(NDS)-0833, 2021)."], "caution": "Some of these results are doubtful; see the notes after them.", "values": {"sites": {"La": {"Vzz_1e21_V_per_m2": 3.54, "asymmetry": 0.0, "isotope": "139La", "quadrupole_coupling_size_MHz": 17.7, "highest_NQR_line_MHz": 3.78}, "Y": {"Vzz_1e21_V_per_m2": -1.73, "asymmetry": 0.0}, "Zn": {"Vzz_1e21_V_per_m2": 5.0, "asymmetry": 0.0, "isotope": "67Zn", "quadrupole_coupling_size_MHz": 14.7, "highest_NQR_line_MHz": 4.42}, "Ga": {"Vzz_1e21_V_per_m2": 1.9, "asymmetry": 0.0, "Vzz_axis": "along c", "isotope": "69Ga", "quadrupole_coupling_size_MHz": 7.86, "highest_NQR_line_MHz": 3.93}}}, "structure": {"cell": {"a": 4.39, "c": 28.409}, "sites": [["La", "6c", 0, 0, 0.1346], ["Y", "3a", 0, 0, 0], ["Zn", "6c", 0, 0, 0.3984], ["Ga", "6c", 0, 0, 0.267]], "relaxed_in": "r²SCAN", "starting_structure": "a calculated one from the Alexandria database"}, "ground_state": {"method": "r²SCAN", "program": "dft", "energy_above_hull_meV_per_atom": 92, "magnetic_order": "none"}, "notes_on_the_results": {"notes": ["By Löwdin's projections, Ga's p orbital along the axis of Vzz holds 0.95 electrons, and the two across it 0.99 each on average. These counts move charge from anions to cations, so they compare only between sites with like neighbours, and to about 0.03 electron. In our tests an imbalance of under 0.2 electron followed the gradient poorly.", "At La, Y and Zn, a coarser mesh of k-points may change the gradient by up to a quarter, or by 0.04 × 10²¹ V/m² where it is small."]}, "run_times": {"this_property": ["r²SCAN single point with electric field gradients (7 atoms, 2,700 k-points): 23 s on 16 vCPUs (Intel Xeon).", "r²SCAN single point with electric field gradients (7 atoms, 1,350 k-points): 41 s on 4 vCPUs (Intel Xeon).", "r²SCAN single point (7 atoms, 722 k-points): 40 s on 4 vCPUs (Intel Xeon).", "Together these used 12 vCPU-minutes."]}}